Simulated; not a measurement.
{"formula": "LiSrAl3N4", "space_group": "P-1", "property": "the band gap in LAK, TASK, mTASK or HLE17, semilocal stand-ins for a hybrid", "method": {"name": "a meta-GGA made for gaps, starting from the crystal as relaxed in r²SCAN", "program": "VASP 6.6.1", "settings": {"functional": "LAK"}, "run_in": "LAK", "in_general": "Each meta-GGA is self-consistent on the ground state's structure and magnetic order, without spin–orbit coupling. Against measured gaps, our mean signed errors for s–p semiconductors and for insulators over 4.5 eV were: TASK +0.1 and −0.5 eV, mTASK +0.4 and +0.5, LAK −0.2 and −2.4, HLE17 −0.3 and −1.7, and r²SCAN −0.6 and −2.5. All were low for oxides with empty d shells, and TASK averaged −0.7 in oxides and fluorides. VASP gives the levels, and our own scripts find the band edges. Any check in GPAW calls Libxc through a wrapper of our own for LAK and HLE17, and makes some of its PAW files afresh."}, "structure": {"cell": {"a": 5.838, "b": 7.473, "c": 9.917, "alpha": 83.63, "beta": 76.83, "gamma": 79.59}, "sites": [["Li", "2i", 0.0313, 0.1738, 0.3881], ["Li", "2i", 0.2897, 0.3203, 0.8552], ["Sr", "2i", 0.4762, 0.1159, 0.1283], ["Sr", "2i", 0.4957, 0.366, 0.3727], ["Al", "2i", 0.031, 0.939, 0.1244], ["Al", "2i", 0.0524, 0.4543, 0.6232], ["Al", "2i", 0.0635, 0.7035, 0.8669], ["Al", "2i", 0.3216, 0.057, 0.6003], ["Al", "2i", 0.325, 0.5597, 0.1019], ["Al", "2i", 0.3318, 0.7915, 0.3525], ["N", "2i", 0.1144, 0.4171, 0.2202], ["N", "2i", 0.1263, 0.145, 0.9957], ["N", "2i", 0.1507, 0.6324, 0.4716], ["N", "2i", 0.1589, 0.9093, 0.7387], ["N", "2i", 0.3018, 0.7908, 0.1674], ["N", "2i", 0.331, 0.2952, 0.6438], ["N", "2i", 0.3373, 0.0228, 0.4117], ["N", "2i", 0.3488, 0.5686, 0.9075]], "relaxed_in": "r²SCAN", "starting_structure": "a calculated one from the Materials Project"}, "values": {"band_gap_in_LAK_in_eV": 3.65, "excess_of_the_least_direct_gap_over_the_band_gap_in_LAK_in_eV": 0.1}, "notes_on_the_results": {"notes": ["Band gap in LAK, by VASP, on the structure that r²SCAN gave: 3.65 eV, indirect, from a point near k = (0.13, 0.33, 0.5) to the zone-boundary point k = (0.5, 0.5, 0.5). The least direct gap is 3.76 eV, at a point near k = (0.22, 0.4, 0.55). Here k is in the reciprocal axes of the conventional cell.", "Band gap in r²SCAN itself, by our DFT code in the ground state: 3.45 eV, indirect, from a point near k = (0.13, 0.33, 0.5) to the zone-boundary point k = (0.5, 0.5, 0.5)."]}, "run_times": {"this_calculation": ["VASP, LAK ground state and band-edge search (36 atoms, 30 k-points): 22 min on 16 vCPUs (Intel Xeon)."]}}